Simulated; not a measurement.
{"formula": "Zn2Si2As3P", "space_group": "C2", "property": "point defect", "of": {"defect": "Nb on Si's site"}, "method": {"name": "r²SCAN supercell at one k-point, searched from several starting structures in PBEsol, corrected for its size, and set against HSE06's band edges", "program": "VASP 6.6.1, with our DFT code for the band edges and the permittivity, and pydefect 0.10.1 for the correction", "known_error": "Twenty donors' levels were 0.15 eV from measured ones on average, but the seven deeper than 0.1 eV were 0.4 off and the worst 1.4; formation energies were 0.5 eV off for Schottky and Frenkel pairs, nearly all in halides, and a like calculation of neutral oxygen vacancies was 0.8 eV off."}, "notes": ["Charges from +1 to −3 were calculated, in a supercell of 48 atoms whose images lie 10.3 Å apart. There, at one mean-value k-point, away from Γ, VASP relaxed 18 defect structures with PBEsol, and then, with r²SCAN, the best at each charge that the defect held. A relaxation stops, often at its first step in the second functional, once it is predicted to gain under 4 meV more in the first or 8 meV in the second, and that gain is counted. One that runs out of steps may have up to 50 meV left. The size correction (after Kumagai and Oba) uses a static permittivity of 12.2 to 12.3 by axis.", "Where Nb has a partly filled d or f shell, its levels are less sure, since r²SCAN misplaces such a shell.", "Each charge's spin was chosen in PBEsol, at a k-point that splits degenerate levels, so a higher one may be the true one. Only the nearest neighbours are listed, so longer bonds may be left out.", "The remaining notes are on the crystal's structure and ground state.", "The gap in r²SCAN is typically 20 to 30% too narrow, by our tests."], "caution": "Some of these results are doubtful; see the notes after them.", "values": {"host_band_gap_eV": 1.79, "stable_charges": [1, 0, -1], "transition_levels": [{"charges": "+1/0", "above_valence_band_eV": 0.52, "below_conduction_band_eV": 1.27}, {"charges": "0/-1", "above_valence_band_eV": 1.25, "below_conduction_band_eV": 0.54}], "formation_energy_with_fermi_level_at_valence_band_top_eV": {"+1": 1.69, "0": 2.21, "-1": 3.46, "-2": 5.85}, "formation_energy_with_fermi_level_in_mid_gap_eV": 2.21, "growth_for_these_energies": {"favours_the_defect": "most", "chemical_potentials_from_elements_at_0_K_eV": {"Nb": -1.74, "Si": -0.45}, "in_equilibrium_with": ["solid ZnSiAs₂ from the Materials Project", "solid Zn₃As₂ from the Materials Project", "solid ZnAs₂ from the Materials Project", "solid NbP from the Materials Project"]}, "unpaired_electrons": {"+1": 0, "0": 1, "-1": 2}, "capture_of_a_carrier": {"charge_before": -1, "captures": "hole", "zero_phonon_line_eV": 1.25, "relaxation_energy_eV": 0.09, "mean_phonon_energy_meV": null, "huang_rhys_factor": null, "classical_barrier_to_nonradiative_capture_eV": null, "emission_peak_if_radiative_eV": 1.16, "emission_width_at_300_K_eV": 0.16}}, "structure": {"cell": {"a": 12.112, "b": 5.557, "c": 5.537, "beta": 116.85}, "sites": [["Zn", "4c", 0.1212, 0, 0.8621], ["Si", "4c", 0.1232, 0.514, 0.3786], ["As", "2a", 0, 0.2726, 0], ["As", "4c", 0.2499, 0.7599, 0.2611], ["P", "2b", 0, 0.74, 0.5]], "relaxed_in": "r²SCAN", "starting_structure": "a calculated one from the Materials Project"}, "ground_state": {"method": "r²SCAN", "program": "our DFT code", "energy_above_hull_meV_per_atom": 4, "magnetic_order": "none"}, "notes_on_the_results": {"notes": ["Aligned by the mean electrostatic potential, HSE06's valence-band top lies 0.24 eV below r²SCAN's, and its conduction-band bottom 0.12 eV above r²SCAN's, whose gap is 1.43 eV with the supercell's settings. Unless it is said below, a deep level stays put while those edges move, so its depth changes by that edge's shift.", "At a charge of +1, it has 1 P at 2.41 Å and 3 As at 2.48 Å, where Si had 1 P at 2.27 Å and 3 As at 2.36 Å. At a charge of 0, with one unpaired electron and 83% of the atoms' spin on one Nb, it has 1 P at 2.42 Å and 3 As at 2.51 Å, where Si had 1 P at 2.27 Å and 3 As at 2.36 Å. At a charge of −1, with two unpaired electrons and 84% of the atoms' spin on one Nb, it has 1 P at 2.43 Å and 3 As at 2.51 Å, where Si had 1 P at 2.27 Å and 3 As at 2.36 Å.", "These energies put the crystal 4 meV per atom above its competing phases of other formulas, which is within the functional's error, so it is taken as level with them, which narrows the chemical potentials' range or fixes them.", "At a charge of −1 the defect can capture a hole from the valence-band top, which frees 1.25 eV. The atoms then move, by 1.3 amu^½ Å in mass-weighted distance, and give 0.09 eV to phonons, so the emission peaks at 1.16 eV. Of that relaxation, 0.02 eV is the correction for the cell's size, mostly for the ions' polarisation beyond it. The motion and its forces are only those within the cell. They relax too little within the cell for the phonons' energy to be told from noise, but by a classical estimate the band is 0.16 eV wide at half its height at 300 K. As it came, that energy is 33 meV, for a Huang–Rhys factor of 2.8, which is only for information. The two states' parabolas cross 3.6 eV up, which is the classical barrier to capture without light. Any error in HSE06's gap passes into these energies. With so little relaxation the barrier can't be told from noise either. In our tests in GaN, this method's emission peaks were 0.15 to 0.9 eV too low.", "With the Fermi level at the valence-band top, the formation energy is 8.62 eV at a charge of −3. By these runs that charge is never stable, and in a larger cell the defect may not keep it."]}, "run_times": {"this_property": ["Our DFT code, r²SCAN single point (8 atoms, 60 k-points): 9 s on 4 vCPUs (AMD EPYC).", "Our DFT code, HSE06 single point with band energies (8 atoms, 5×5×5 k-mesh, bands at 3 k-points): 1.8 min on 16 vCPUs (AMD EPYC).", "Our DFT code, r²SCAN single point with band energies (8 atoms, 135 k-points, bands at 4 k-points): 13 s on 4 vCPUs (AMD EPYC).", "Our DFT code, r²SCAN DFPT Γ-point phonons, permittivity and Born charges with their ground state (8 atoms, 128 k-points, 9×9×9 k-mesh for the density and further k-points of its own for the field's response): 88 s on 16 vCPUs (AMD EPYC).", "pydefect, finite-size charge corrections, 21 runs: 1 to 2 s each on 4 vCPUs, summing to 41 s.", "Its runs, timed or not, include those on the perfect crystal, and any on an element, but not those behind its hull of competing phases."]}}